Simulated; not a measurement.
{"step": "HCOO* → CO2* + H*", "face": "Rh(100)", "about": "Part of a network of reactions for the thermal atomic layer deposition of Rh on itself. The slab was cut from the crystal at rev-vdW-DF2's lattice (a = 3.811 Å), and is 7.6 Å thick, with its lowest 60% of atoms held. In rev-vdW-DF2 its surface energy is 14% above that of the lowest face that was tried, (111). In rev-vdW-DF2's tests of this slab with Cl, CO and an adatom, a finer k-mesh than the energies' moved an energy of adsorption by up to 0.01 eV (0.6%), a wider cell (where the site was the same) by 0.007 eV (0.4%), and more held layers by 0.02 eV (1.1%), where the percentages are of those energies' mean size.", "method": "Plane-wave PAW DFT in our DFT code. rev-vdW-DF2 made the structures and vibrations, from starts that learned potentials proposed, and r²SCAN+rVV10, optB88-vdW and RPBE are single points on those structures. optB88-vdW is close kin to rev-vdW-DF2, so their agreement shows little, and RPBE has no dispersion, so it binds large fragments too weakly. A star marks what is adsorbed. Each fragment is alone in its cell on a clean face, where a film that grows is crowded and rough. Energies are electronic, with no zero-point energy unless they say so. The slab is Rh80, with its lowest 48 atoms held, in a cell of 1.16 nm² by 25 Å, with a dipole correction. Its k-mesh is 2×2 shifted for structures and 3×3 for energies, which are extrapolated from a Gaussian smearing of 0.2 eV. Each energy had a search for lower electronic states. rev-vdW-DF2's also tested for a magnet, and the other methods have spin only where it found one. Wavenumbers are with the slab held still, so by the reduced mass the stretch of a bond to one of its atoms is too low, by up to about half where that atom is much the lighter. Reactants and products are each at their lowest found, and apart, from runs that aren't among those timed here. Atoms count as bonded within 1.22 times the sum of their covalent radii plus 0.1 Å, and hollows of different stacking aren't told apart.", "search": "The learned potential PET-MAD began 18 scans and 40 guesses with the bonds half made, and refined the lowest, which it also tried at 24 other places. Another learned potential climbed from 32 copies of the lowest tops. DFT tried 2 of the lowest paths, and a lower one may exist. Moves between sites and conformers are taken to be faster than the step. One calculator jumped between all these structures, which is the likely cause of any warning on its trajectory's energy.", "known_errors": ["Against 15 barriers of small molecules on Ru, Rh, Ir and NiAl, derived from measurements (three are those of functionals that match molecular beams, one of them RPBE), the mean absolute error was 0.41 eV (46% of the mean size) in rev-vdW-DF2, 0.50 (55%) in r²SCAN+rVV10, 0.35 (39%) in optB88-vdW and 0.16 (18%) in RPBE. On average rev-vdW-DF2 put the 7 from the gas 0.56 eV (77%) too low, the 5 splittings on the surface 0.29 eV (31%) too low and the 3 recombinations 0.28 eV (22%) too high. In rev-vdW-DF2, 29 differences between them of over 0.2 eV (0.87 on average) were 58% off, and 86% had the right sign. So rev-vdW-DF2 missed our pass mark (0.2 eV and 25%, with differences under 50% off and 85% right in sign). RPBE met it. Trends between faces are barely tested. No measured case had a halogen, a precursor or a large ligand, or was on Mo or a silicide.", "A random 162 steps were searched again on PET-MAD alone, about three times as hard and from another seed. In rev-vdW-DF2 its top was over 0.1 eV lower (about 14% of a typical barrier) in 24, and that much higher in 11. Only 10 of the lower ones were converged saddles that lead to the products, and those were at most 0.5 eV lower.", "As a test of the program alone, VASP made r²SCAN+rVV10 single points on the same structures for 1099 steps of smaller fragments without spin. Its barriers differed from our DFT code's by a mean 0.004 eV (0.6% of their mean size), and by at most 0.03."], "outcome": "The top is a saddle that was converged on DFT's forces, with a negative curvature along its mode. DFT relaxations from its two sides gave the structures before and after it. Those could stop at 0.05 eV/Å, so either may be a shelf and no true minimum.", "top_above_the_reactants_eV": {"rev-vdW-DF2": 0.59, "r²SCAN+rVV10": 0.46, "optB88-vdW": 0.71, "RPBE": 0.87, "range": "0.41 eV, 62% of their mean size (0.25 eV without RPBE)"}, "reaction_energy_eV": {"rev-vdW-DF2": 0.01, "r²SCAN+rVV10": -0.16, "optB88-vdW": 0.11, "RPBE": 0.28, "range": "0.44 eV, 314% of their mean size (0.27 eV without RPBE)", "signs": "differ"}, "rates": {"about": "By transition-state theory, at kT/h over the highest in free energy of the top and the two sides, with no tunnelling, diffusion or count of equivalent paths. Where two fragments meet, a constant is per site, and is to be multiplied by both coverages. The adsorbate's atoms vibrate harmonically on a rigid slab, with imaginary modes and those under 50 cm⁻¹ raised to that, which understates the entropy of what is loosely bound.", "°C": [200, 300, 400], "forward": {"rev-vdW-DF2_zero_point_change_to_the_top_eV": -0.17, "rev-vdW-DF2_prefactor_over_the_top_at_300_°C_per_s": "1.2e+12", "log10_rate_constant_per_s": {"rev-vdW-DF2": [7.5, 8.4, 9.0], "r²SCAN+rVV10": [8.9, 9.5, 9.9], "optB88-vdW": [6.3, 7.3, 8.1], "RPBE": [4.6, 5.9, 6.9], "range": [4.3, 3.6, 3.0], "range_without_RPBE": [2.6, 2.2, 1.8]}}, "backward": {"rev-vdW-DF2_zero_point_change_to_the_top_eV": 0.0, "rev-vdW-DF2_prefactor_over_the_top_at_300_°C_per_s": "4.4e+12", "log10_rate_constant_per_s": {"rev-vdW-DF2": [6.3, 7.5, 8.2], "r²SCAN+rVV10": [5.9, 7.1, 7.9], "optB88-vdW": [6.3, 7.4, 8.2], "RPBE": [6.3, 7.4, 8.2], "range": [0.4, 0.4, 0.3], "range_without_RPBE": [0.4, 0.4, 0.3]}}}, "in_rev-vdW-DF2": {"apart": {"HCOO*": "O to 1 Rh (×2)", "H*": "H to 2 Rh", "CO2*": "O to 2 Rh; C to 2 Rh; O to 1 Rh"}, "along_the_path": {"before": {"eV_against_the_top_on_the_structures_mesh": -0.56, "parting_C2–H3_Å": 1.11, "bonded": "O to 1 Rh (×2)"}, "top": {"eV_against_the_top_on_the_structures_mesh": 0.0, "parting_C2–H3_Å": 1.47, "bonded": "O to 2 Rh; C to 2 Rh; H to 1 Rh; O to 1 Rh"}, "after": {"eV_against_the_top_on_the_structures_mesh": -0.6, "parting_C2–H3_Å": 2.82, "bonded": "O to 2 Rh; C to 2 Rh; H to 2 Rh; O to 1 Rh"}}, "at_the_top": {"bonds_to_the_slab_Å": {"O1–Rh(s)": [2.12, 2.22], "C2–Rh(s)": [2.09, 2.27], "H3–Rh(s)": [1.66], "O4–Rh(s)": [2.15]}, "own_bonds_Å": {"O1–C2": 1.34, "C2–O4": 1.27}, "bader_charge_e": -0.76, "bader_charges_e": {"O1": -0.99, "C2": 1.25, "H3": 0.01, "O4": -1.03}, "work_function_eV": {"clean": 5.37, "with_it": 5.58}, "d_band_centre_of_the_bonded_atoms_when_clean_eV": -1.69, "largest_move_of_a_slab_atom_Å": 0.16, "wavenumbers_cm-1": "620i 180 187 236 292 323 576 658 695 969 1352 1744", "structure_Å": "O1 0.00 0.00 1.59; C2 -0.03 -1.34 1.54; H3 1.32 -1.88 1.78; O4 -0.93 -2.00 2.13; Rh(s) 1.31 0.64 0.05; Rh(s) -1.48 0.62 0.06; Rh(s) 1.31 -2.14 0.14; Rh(s) -1.56 -2.18 0.09"}}, "run_times": ["a search for a fragment's poses with the learned potential PET-MAD (84 atoms): 597 s on 16 vCPUs (Intel Xeon).", "a search for a step's saddles with the learned potential PET-MAD (84 atoms): 1,488 s on 16 vCPUs (AMD EPYC).", "rev-vdW-DF2 search for a saddle and its ends in our DFT code, with the learned potential PET-MAD choosing the steps (84 atoms): 3,330 s on 16 vCPUs (Intel Xeon).", "rev-vdW-DF2 relaxation of a slab in our DFT code (80 atoms): 67 s on 16 vCPUs (Intel Xeon).", "rev-vdW-DF2 single point on a slab in our DFT code, with a search for lower electronic states, 3 runs (80 to 84 atoms): 36 to 825 s each on 16 vCPUs (AMD EPYC, Intel Xeon).", "r²SCAN+rVV10 single point on a slab in our DFT code, with a search for lower electronic states, 2 runs (80 to 84 atoms): 157 to 288 s each on 16 vCPUs (AMD EPYC).", "optB88-vdW single point on a slab in our DFT code, with a search for lower electronic states, 2 runs (80 to 84 atoms): 109 to 129 s each on 16 vCPUs (AMD EPYC, Intel Xeon).", "RPBE single point on a slab in our DFT code, with a search for lower electronic states, 2 runs (80 to 84 atoms): 105 to 153 s each on 16 vCPUs (Intel Xeon).", "searches for saddles and their ends with a learned potential, and not DFT (84 atoms): 36 s on one shared H100.", "rev-vdW-DF2 force constants of an adsorbate by finite differences in our DFT code (84 atoms): 548 s on 16 vCPUs (AMD EPYC)."]}